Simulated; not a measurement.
{"formula": "Ca6In5Sn", "space_group": "Cmmm", "property": "Bader charges", "method": {"name": "r²SCAN, with Bader's analysis of the density", "program": "our DFT code", "known_error": "In our tests on over 100 crystals, our DFT code's and VASP's mean charges of an element differed by 0.01 e in the median, and by about 0.3 e at most, in perchlorates, where our DFT code's match a calculation with all the electrons."}, "notes": ["Sites are numbered by element in the order of the structure's list, and are given only where an element's atoms differ by 0.05 e or more.", "A Bader charge is not an oxidation state: in a salt it's usually smaller, and in an alloy it also counts how the atoms share the space.", "Our own script averages the atoms' charges, and gives any maximum of the density on a bond between two like atoms of a non-metal or metalloid to those atoms.", "Electrons between the atoms, as in an electride, count as an atom's unless the density has a maximum there.", "The values leave out spin–orbit coupling."], "values": {"mean_charges_e": {"Ca": 1.31, "In": -1.24, "Sn": -1.67}, "charges_of_unlike_sites_e": {"In1": -1.26, "In2": -1.27, "In3": -1.2}, "mean_basin_volumes_Å3": {"Ca": 15.5, "In": 40.3, "Sn": 44.6}}, "structure": {"cell": {"a": 5.446, "b": 16.396, "c": 7.591}, "sites": [["Ca", "4k", 0, 0, 0.2543], ["Ca", "8n", 0, 0.3359, 0.2496], ["In", "2b", 0.5, 0, 0], ["In", "4i", 0, 0.1681, 0], ["In", "4j", 0, 0.1747, 0.5], ["Sn", "2c", 0.5, 0, 0.5]], "relaxed_in": "r²SCAN", "starting_structure": "a calculated one from the Alexandria database"}, "ground_state": {"method": "r²SCAN", "program": "our DFT code", "energy_above_hull_meV_per_atom": 36, "magnetic_order": "none"}, "run_times": {"this_property": ["Our DFT code, r²SCAN single point with Bader charges (12 atoms, 270 k-points): 12 s on 16 vCPUs (AMD EPYC)."]}}